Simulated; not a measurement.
{"formula": "CH4N6", "space_group": "P2_1/c", "property": "band gap under pressure", "method": {"name": "r²SCAN+rVV10, from cells of slightly less and more volume with the shape and atoms relaxed, at 0 K", "program": "dft", "known_error": "In our tests of r²SCAN on nine mostly stiff crystals without moments, the gap's dE/d ln V was on average 1.0 eV from the measured one and its dE/dP 7 meV per GPa, though a soft crystal's error per GPa can be many times that."}, "notes": ["Its molecules, chains or layers are only weakly bound to one another, so the modulus, and any slope per GPa, is rough.", "The remaining notes are on the crystal's structure and ground state.", "In a crystal of molecules, the gap in r²SCAN+rVV10 was typically 35 to 45% narrower than by G₀W₀ in our tests."], "values": {"gap_slope_with_pressure_meV_per_GPa": -80.8, "gap_slope_with_log_volume_eV": 1.43, "least_direct_gap_slope_with_log_volume_eV": 1.78, "hydrostatic_bulk_modulus_GPa": 17.7}, "structure": {"cell": {"a": 6.437, "b": 6.007, "c": 10.6, "beta": 106.33}, "sites": [["C", "4e", 0.2042, 0.1457, 0.4344], ["H", "4e", 0.077, 0.5661, 0.7828], ["H", "4e", 0.2, 0.6933, 0.933], ["H", "4e", 0.2852, 0.0446, 0.7318], ["H", "4e", 0.5185, 0.02, 0.6971], ["N", "4e", 0.1617, 0.1534, 0.8793], ["N", "4e", 0.1786, 0.5531, 0.8757], ["N", "4e", 0.2248, 0.0049, 0.9795], ["N", "4e", 0.2915, 0.1767, 0.5646], ["N", "4e", 0.3029, 0.1009, 0.0902], ["N", "4e", 0.3547, 0.0115, 0.658]], "relaxed_in": "r²SCAN+rVV10", "starting_structure": "a measured one from the Crystallography Open Database"}, "ground_state": {"method": "r²SCAN+rVV10", "program": "dft", "energy_above_hull_meV_per_atom": 275, "band_gap_eV": 4.27, "magnetic_order": "none"}, "notes_on_the_results": {"notes": ["With 2% less and more volume (steps of 0.02 in ln V), and the shape and atoms relaxed, the pressure changes by +0.37 and −0.33 GPa, which is a bulk modulus of 17.7 GPa. Each 1% of volume changes a by 0.57%, b by 0.28% and c by 0.24%, and the angles too.", "The r²SCAN+rVV10 gap changes by −28 meV when squeezed and by +29 meV when stretched, so dE/d ln V is 1.43 eV and dE/dP is −80.8 meV per GPa.", "The least direct gap changes by −38 meV when squeezed and by +33 meV when stretched, so its dE/d ln V is 1.78 eV and its dE/dP is −100.6 meV per GPa.", "The remaining notes are on the crystal's structure and ground state.", "Its volume ends 7% smaller than in the measured structure from which it began. The calculation leaves out thermal and zero-point expansion."]}, "run_times": {"this_property": ["r²SCAN+rVV10 relaxation in a fixed cell, 9 runs (44 atoms, 90 k-points): from 10 s (1 step) to 57 s (9 steps) on 16 vCPUs, summing to 4.9 min.", "r²SCAN+rVV10 single point with band energies, 3 runs (44 atoms, 24 k-points): from 12 s (bands at 38 k-points) to 13 s (bands at 65 k-points) on 16 vCPUs (Intel Xeon), summing to 38 s.", "Together these used 89 vCPU-minutes."]}}